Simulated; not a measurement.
{"series": "NH2* → NH* + H* on tetragonal MoSi₂(112)", "what_changes": "the layer that covers the face", "about": "These values are gathered from the members' own records, and the series may have further members that aren't given here. A pair of members is compared in the methods that have both. The methods disagree on it if two put it in opposite orders, each by more than any stated margin, and it's otherwise too close to tell if one is within that margin. Signs are counted likewise. A percentage is null where the mean size is within the margin. Agreement between methods doesn't show that they're right.", "quantities": [{"quantity": "the top above the reactants, in eV", "methods_and_checks": ["Plane-wave PAW DFT. rev-vdW-DF2 made the structures and vibrations, from starts that learned potentials proposed, and r²SCAN+rVV10, optB88-vdW and RPBE are single points on those structures. optB88-vdW is close kin to rev-vdW-DF2, so their agreement shows little. RPBE has no dispersion, so it binds large fragments too weakly, to the slab and to each other. A star marks what is adsorbed. Energies are electronic, with no zero-point energy unless they say so. PET-MAD ran with D3 dispersion. A covered cell keeps its whole layer, and no barrier to getting through that is counted. Against 15 barriers of small molecules on Ru, Rh, Ir and NiAl, derived from measurements (three are those of functionals that match molecular beams, one of them RPBE), the mean absolute error was 0.41 eV (46% of the mean size) in rev-vdW-DF2, 0.50 (55%) in r²SCAN+rVV10, 0.35 (39%) in optB88-vdW and 0.16 (18%) in RPBE. On average rev-vdW-DF2 put the 7 from the gas 0.56 eV (77%) too low, the 5 splittings on the surface 0.29 eV (31%) too low and the 3 recombinations 0.28 eV (22%) too high. In rev-vdW-DF2, 29 differences between them of over 0.2 eV (0.87 on average) were 58% off, and 86% had the right sign. So rev-vdW-DF2 missed our pass mark (0.2 eV and 25%, with differences under 50% off and 85% right in sign). RPBE met it. Trends between faces are barely tested. No measured case had a halogen, a precursor or a large ligand, or was on Mo or a silicide. That check is of clean faces. Among spectators only two values were checked, water's binding among O on Ru and CO's barrier to burning among O on Rh (with 0.44 of a layer, against the measured 0.5), and the mean absolute error was 0.18 eV (20% of the mean size) in rev-vdW-DF2, 0.33 (37%) in r²SCAN+rVV10, 0.18 (21%) in optB88-vdW and 0.27 (30%) in RPBE. These are too few for a pass."], "members": [{"member": "none", "rev-vdW-DF2": 1.67, "r²SCAN+rVV10": 1.74, "optB88-vdW": 1.73, "RPBE": 1.92}, {"member": "N*, 12 in the cell, or 9.7 a nm²", "note": "Its own record lists doubts. ", "rev-vdW-DF2": 1.97, "r²SCAN+rVV10": 2.0, "optB88-vdW": 2.01, "RPBE": 2.27}, {"member": "Si*, 21 in the cell, or 16.9 a nm²", "note": "Its own record lists doubts.", "rev-vdW-DF2": 1.21, "r²SCAN+rVV10": 1.32, "optB88-vdW": 1.26, "RPBE": 1.26}], "agreement": {"margin": 0.05, "all methods but RPBE": {"on_each_member's_sign": {"agree": 3, "disagree": 0}, "on_each_pair's_order": {"agree": 3, "disagree": 0}}, "all methods": {"on_each_member's_sign": {"agree": 3, "disagree": 0}, "on_each_pair's_order": {"agree": 3, "disagree": 0}}, "r²SCAN+rVV10 against rev-vdW-DF2": {"on_each_member's_sign": {"agree": 3, "disagree": 0}, "on_each_pair's_order": {"agree": 3, "disagree": 0}, "mean_difference": 0.07, "mean_absolute_difference_as_percent_of_the_mean_size": 4.3, "mean_absolute_difference_in_changes_between_members_as_percent_of_their_mean_size": 10.5}, "optB88-vdW against rev-vdW-DF2": {"on_each_member's_sign": {"agree": 3, "disagree": 0}, "on_each_pair's_order": {"agree": 3, "disagree": 0}, "mean_difference": 0.05, "mean_absolute_difference_as_percent_of_the_mean_size": 3.1, "mean_absolute_difference_in_changes_between_members_as_percent_of_their_mean_size": 2.6}, "RPBE against rev-vdW-DF2": {"on_each_member's_sign": {"agree": 3, "disagree": 0}, "on_each_pair's_order": {"agree": 3, "disagree": 0}, "mean_difference": 0.2, "mean_absolute_difference_as_percent_of_the_mean_size": 12.4, "mean_absolute_difference_in_changes_between_members_as_percent_of_their_mean_size": 32.9}}}]}